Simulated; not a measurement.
{"formula": "Ba6SnNb4O18", "space_group": "R-3m", "property": "point defect", "of": {"defect": "Sn on Ba's site", "site": ["Ba", "6c", 0, 0, 0.086]}, "method": {"name": "r²SCAN supercell at one k-point, searched from several starting structures in PBEsol, corrected for its size, and set against HSE06's band edges", "program": "VASP 6.6.1, with our DFT code for the band edges and the permittivity, and pydefect 0.10.1 for the correction"}, "notes": ["Only the nearest neighbours are listed, so longer bonds may be left out. In such a compound of Nb, HSE06's gap may be too wide as well as too narrow, and the levels' depths err with it. The edges' error also passes into the formation energies of charged states, and of those with a shallow or localised carrier.", "The remaining notes are on the crystal's structure and ground state.", "In a wide-gap oxide of Ti, V, Nb, Ta, Mo or W, the gap in r²SCAN is typically 0 to 15% below the measured edge of absorption, by our tests."], "caution": "Some of these results are doubtful; see the notes after them.", "values": {"host_band_gap_eV": 4.76, "stable_charges": [2, 0], "further_charges_may_be_stable": true, "transition_levels": [{"charges": "+2/0", "above_valence_band_eV": 1.86, "below_conduction_band_eV": 2.9}], "formation_energy_with_fermi_level_at_valence_band_top_eV": {"+2": -3.46, "+1": -1.42, "0": 0.27}, "formation_energy_with_fermi_level_in_mid_gap_eV": 0.27, "growth_for_these_energies": {"favours_the_defect": "most", "chemical_potentials_from_elements_at_0_K_eV": {"Sn": 0.0, "Ba": -4.04}, "in_equilibrium_with": ["elemental Sn", "solid Ba₅Nb₄O₁₅ from the Materials Project", "solid SnO₂ from the Materials Project"]}, "opposite_growth": {"chemical_potentials_from_elements_at_0_K_eV": {"Sn": -4.41, "Ba": -4.73}, "in_equilibrium_with": ["O₂ gas at 1000 K and 1 bar", "solid Ba₅Nb₄O₁₅ from the Materials Project", "solid Ba₂SnO₄ from the Materials Project"], "adds_to_formation_energy_eV": 3.72}, "capture_of_a_carrier": {"charge_before": 2, "captures": "electron", "zero_phonon_line_eV": 2.73, "relaxation_energy_eV": 1.45, "mean_phonon_energy_meV": 52, "huang_rhys_factor": 28.1, "classical_barrier_to_nonradiative_capture_eV": 0.28, "emission_peak_if_radiative_eV": 1.28, "emission_width_at_300_K_eV": 0.74}}, "structure": {"cell": {"a": 5.816, "c": 42.607}, "sites": [["Ba", "6c", 0, 0, 0.086], ["Ba", "6c", 0, 0, 0.1864], ["Ba", "6c", 0, 0, 0.3614], ["Sn", "3a", 0, 0, 0], ["Nb", "6c", 0, 0, 0.2762], ["Nb", "6c", 0, 0, 0.4492], ["O", "18h", 0.1635, 0.8365, 0.6944], ["O", "18h", 0.1636, 0.8364, 0.2521], ["O", "18h", 0.1634, 0.8366, 0.5313]], "relaxed_in": "r²SCAN", "starting_structure": "a calculated one from the Materials Cloud three-dimensional crystals database, as copied in the data set Massive Atomic Diversity"}, "ground_state": {"method": "r²SCAN", "program": "our DFT code", "energy_above_hull_meV_per_atom": 0, "magnetic_order": "none"}, "notes_on_the_results": {"notes": ["Charges from +2 to −2 were calculated, in a supercell of 87 atoms whose images lie 10.1 Å apart. There, at one mean-value k-point, away from Γ, VASP relaxed 20 defect structures with PBEsol, and then, with r²SCAN, the best at each charge that the defect held. A relaxation stops, often at its first step in the second functional, once it is predicted to gain under 4 meV more in the first or 8 meV in the second, and that gain is counted. One that runs out of steps may have up to 50 meV left. The size correction (after Kumagai and Oba) uses a static permittivity of 20 to 37 by axis. Of three sites it is on the one that is lowest at a charge of +2, by 0.29 and 1.34 eV in PBEsol. Its other charges were started only there, and on another site its levels may differ.", "Aligned by the mean electrostatic potential, HSE06's valence-band top lies 0.74 eV below r²SCAN's, and its conduction-band bottom 0.31 eV above r²SCAN's, whose gap is 3.72 eV with the supercell's settings. These values leave out spin–orbit coupling, which narrows the ground state's gap by 0.02 eV. Unless it is said below, a deep level stays put while those edges move, so its depth changes by that edge's shift.", "The level (+2/0) takes more than one electron at once (negative U), and there the charge +1 lies 0.18 eV higher. At a charge of −1 the electron has a wide orbital made of the band's own states, so that electron's energy is counted from the conduction-band bottom, and moves with it from r²SCAN to HSE06.", "At a charge of +2, it has 5 O at 1.99 to 2.13 Å, where Ba had 12 O at 2.71 to 3.02 Å (of which 7 O are now 3.35 to 4.00 Å away), and lies 1.0 Å off the site. At a charge of 0, it has 9 O at 2.17 to 3.06 Å, where Ba had 12 O at 2.71 to 3.02 Å (of which 3 O are now 3.57 Å away), and lies 0.6 Å off the site. At a charge of −1, with one unpaired electron and 61% of the atoms' spin on five Nb, it has 9 O at 2.17 to 3.07 Å, where Ba had 12 O at 2.71 to 3.02 Å (of which 3 O are now 3.59 Å away), and lies 0.6 Å off the site.", "At a charge of +2 the defect can capture an electron from the conduction-band bottom, which frees 2.73 eV. The atoms then move, by 4.1 amu^½ Å in mass-weighted distance, and give 1.45 eV to phonons, so the emission peaks at 1.28 eV. Of that relaxation, 0.33 eV is the correction for the cell's size, mostly for the ions' polarisation beyond it. The motion and its forces are only those within the cell. By the forces that set off that motion, the phonons' mean energy is 52 meV, and so the Huang–Rhys factor is 28. That makes the band 0.64 eV wide at half its height in the cold, and 0.74 eV at 300 K. The two states' parabolas cross 0.28 eV up, which is the classical barrier to capture without light. Any error in HSE06's gap passes into these energies. This capture is at the level (+2/+1), 2.04 eV above the valence-band top and 2.73 eV below the conduction-band bottom. That isn't among the levels above, since the state at a charge of +1 misses being stable by 0.18 eV where it comes nearest. In that state, with one unpaired electron and 48% of the atoms' spin on one Sn, it has 5 O at 2.04 to 2.49 Å, where Ba had 12 O at 2.71 to 3.02 Å (of which 7 O are now 3.19 to 3.80 Å away), and lies 0.7 Å off the site. Stiff modes rule the phonons' mean energy, so the Huang–Rhys factor is a lower bound. The electron is taken from its band's edge, though by this method it first traps itself in this crystal, by 0.57 eV, which would lower the zero-phonon line by as much. In our tests in GaN, this method's emission peaks were 0.15 to 0.9 eV too low.", "These further numbers aren't settled. A state at a charge of −2 isn't counted, since some of the charge is in a band. If it is counted, then by r²SCAN's own states, at +2, +1, 0, −1 and −2, (−1/−2) lies 0.11 eV below the conduction-band bottom. A carrier in a wide orbital is counted from its band edge there, and moves with it from r²SCAN to HSE06. The energy of so spread an electron depends on the cell. At its one k-point, the perfect crystal's lowest empty level lies 0.00 eV above the conduction-band bottom.", "At a charge of −1, but for the move of the conduction-band bottom to HSE06's, electrons are bound hardly more deeply than in the perfect crystal, if at all, and may lie on the host. So that charge isn't counted. Whether a charge more negative than 0 is stable isn't known, since that turns on an energy that this method can't give.", "These numbers aren't settled, and are only for information. With the Fermi level at the valence-band top, the formation energy came out at 4.83 eV at a charge of −1. Counted from the valence-band top, the runs put the level (0/−1) at 4.56 eV.", "O₂ is taken as no richer than at 1000 K and 1 bar, and all else is at 0 K. With the Fermi level less than 1.73 eV above the valence-band top its energy is below zero, so it would form until it had pushed the Fermi level back."], "on_the_method": {"known_error": "This sort of defect wasn't checked systematically, but donors' levels deeper than 0.1 eV were 0.4 eV from measured ones on average, and anion vacancies' 0.6 eV; formation energies were 0.5 eV off for Schottky and Frenkel pairs, nearly all in halides, and a like calculation of neutral oxygen vacancies was 0.8 eV off."}}, "run_times": {"this_property": ["Our DFT code, r²SCAN single point (29 atoms, 32 k-points): 14 s on 4 vCPUs (AMD EPYC).", "Our DFT code, HSE06 single point with band energies (29 atoms, 16 k-points, bands at 5 k-points): 3.0 min on 16 vCPUs (AMD EPYC).", "Our DFT code, r²SCAN single point with band energies (29 atoms, 50 k-points, bands at 4 k-points): 18 s on 4 vCPUs (AMD EPYC).", "Our DFT code, r²SCAN DFPT Γ-point phonons, permittivity and Born charges with their ground state (29 atoms, 32 k-points, further k-points of its own for the field's response): 1.8 min on 16 vCPUs (AMD EPYC).", "pydefect, finite-size charge corrections, 21 runs: 2 to 3 s each on 4 vCPUs (AMD EPYC), summing to 52 s.", "Its runs, timed or not, include those on the perfect crystal, and any on an element, but not those behind its hull of competing phases."]}}